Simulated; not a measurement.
{"formula": "MnNiP", "space_group": "Pnma", "property": "relaxed structure and formation energy", "method": {"name": "r²SCAN", "program": "dft", "known_error": "On magnetic metals in our tests, it missed measured formation enthalpies by 0.08 eV per atom and volumes by 2% on average. Its competing phases and elements may have used one too. Put on one zero, their energies agreed within 0.13 meV per atom in nine of ten, but about one magnetic run in fifty ended in another state."}, "notes": ["A learned potential took the relaxation's first steps, and DFT finished it. No distortion of lower symmetry was looked for, except any that an order of spins or orbitals brings, so the crystal may be unstable against one.", "The hull is built from a list of measured and predicted phases of these elements, in the same method. Most of those were relaxed by a learned potential and then loosely by DFT, which in a few left the potential's cell as it was.", "In our tests the cohesive energies of 22 transition metals missed by 0.4 eV per atom on average, and a compound carries its elements' errors in proportion.", "The states at the Fermi level are averaged over about 0.1 eV.", "r²SCAN can give a metal moments that are too large, or that the real one lacks, and can choose the wrong order.", "r²SCAN's large moments on Mn made several metals' volumes over 5% too large in our tests."], "structure": {"cell": {"a": 5.87, "b": 3.585, "c": 6.794}, "sites": [["Mn", "4c", 0.0286, 0.25, 0.1718], ["Ni", "4c", 0.1458, 0.25, 0.5617], ["P", "4c", 0.2651, 0.25, 0.8737]], "relaxed_in": "r²SCAN", "before_relaxation": {"source": "a calculated one from the Materials Project", "space_group": "Pnma", "cell": {"a": 6.011, "b": 3.608, "c": 6.755}, "sites": [["Mn", "4c", 0.0242, 0.25, 0.1736], ["Ni", "4c", 0.1416, 0.25, 0.5595], ["P", "4c", 0.2651, 0.25, 0.8744]]}}, "values": {"formation_energy_eV_per_atom": -0.64, "energy_above_hull_meV_per_atom": 0, "cohesive_energy_eV_per_atom": 4.4, "band_gap_eV": 0.0, "states_at_fermi_level_per_eV_per_atom": 0.42, "unenhanced_sommerfeld_coefficient_mJ_per_K2_per_mol_of_atoms": 1.0, "density_g_per_cm3": 6.72, "volume_Å3_per_atom": 11.91, "magnetic_order": "antiferromagnetic", "kind_of_order_is_decided_in_this_method": true, "net_moment_μB_per_formula_unit": 0.0, "dimensions_of_bonding": 3, "is_polar": false, "nearest_neighbours_Å": {"Ni–P": 2.23, "Mn–P": 2.46}, "neighbours": {"Mn": "5 P (1 at 2.46, 2 at 2.51 and 2 at 2.56 Å), 6 Ni (2 at 2.72, 1 at 2.74 and 3 at 2.75 Å) and 2 Mn at 2.96 Å", "Ni": "4 P (1 at 2.23, 2 at 2.26 and 1 at 2.28 Å), 2 Ni at 2.62 Å and 6 Mn (2 at 2.72, 1 at 2.74 and 3 at 2.75 Å) [NiP₄ tetrahedron, angles 97 to 118°]", "P": "4 Ni (1 at 2.23, 2 at 2.26 and 1 at 2.28 Å) and 5 Mn (1 at 2.46, 2 at 2.51 and 2 at 2.56 Å)"}, "lowest_mixture_of_other_formulas": [{"formula": "Mn3NiP2", "space_group": "Pmc2_1", "share_of_atoms": 0.667, "formation_energy_eV_per_atom": -0.607, "structure_is_from": "the Materials Project"}, {"formula": "Ni2P", "space_group": "Fm-3m", "share_of_atoms": 0.333, "formation_energy_eV_per_atom": -0.524, "structure_is_from": "Alexandria"}], "energy_above_that_mixture_meV_per_atom": -60}, "notes_on_the_results": {"notes": ["The formation energy is relative to antiferromagnetic δ-Mn (lower in r²SCAN than its usual form), ferromagnetic fcc Ni and black P (measured enthalpies start from red P or else from white P, which lies higher).", "The Ni₂P in the mixture lies 33 meV per atom below a measured form, which is in space group P-62m (COD 1537576).", "Another structure of this formula, one from the Materials Project in space group P-62m, lies 5 meV per atom above the crystal, which counts as a tie, and has nearly the same volume.", "The relaxed crystal is itself among the listed phases, one from the Materials Project, and the Materials Project or the COD lists a sample in its space group."]}, "run_times": {"relaxation_and_ground_state": ["r²SCAN single point, 2 runs (12 atoms, spin-polarised): 9 s (72 k-points) and 16 s (288 k-points, light settings) on 4 vCPUs (AMD EPYC).", "r²SCAN single point, 18 runs (spin-polarised): from 10 s (12 atoms, 320 k-points, light settings) to 37 s (12 atoms, 600 k-points) on 16 vCPUs (AMD EPYC), summing to 6.4 min.", "r²SCAN relaxation, 5 runs (spin-polarised): from 19 s to 38 s (both of those: 12 atoms, 240 k-points, 6 steps) on 16 vCPUs (AMD EPYC), summing to 2.3 min.", "r²SCAN single point with band energies (12 atoms, 600 k-points, bands at 435 k-points, spin-polarised): 34 s on 16 vCPUs (AMD EPYC).", "Together these used 2.5 vCPU-hours."]}}